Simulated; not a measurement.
{"step": "OH* → H* + O*", "face": "θ-CuAl₂(001)", "about": "Part of a network of reactions for the thermal atomic layer deposition of CuAl2 on itself. The slab was cut from the crystal at rev-vdW-DF2's lattice (a = 6.044, c = 4.870 Å), and is 7.1 Å thick, with its lowest 55% of atoms held and Al outermost. In rev-vdW-DF2 it had the lowest surface energy of 29 endings of 9 low-index faces that aren't polar, each in its smallest cell, at chemical potentials midway between those of the film's equilibria with its two neighbouring solids. In rev-vdW-DF2's tests of this slab with Cl, CO and an adatom, a finer k-mesh than the energies' moved an energy of adsorption by up to 0.07 eV (5.8%), a wider cell (where the site was the same) by 0.02 eV (1.8%), and more held layers by 0.10 eV (8.0%), where the percentages are of those energies' mean size. The film is taken to be this form of the crystal, though it may grow in another, or be amorphous.", "method": "Plane-wave PAW DFT in our DFT code. rev-vdW-DF2 made the structures and vibrations, from starts that learned potentials proposed, and r²SCAN+rVV10, optB88-vdW and RPBE are single points on those structures. optB88-vdW is close kin to rev-vdW-DF2, so their agreement shows little, and RPBE has no dispersion, so it binds large fragments too weakly. A star marks what is adsorbed. Each fragment is alone in its cell on a clean face, where a film that grows is crowded and rough. Energies are electronic, with no zero-point energy unless they say so. The slab is Al64Cu24, with its lowest 48 atoms held, in a cell of 1.46 nm² by 22.5 Å, with a dipole correction. Its k-mesh is 3×3 for structures and 3×3 for energies, which are extrapolated from a Gaussian smearing of 0.2 eV. Each energy had a search for lower electronic states. rev-vdW-DF2's also tested for a magnet, and the other methods have spin only where it found one. Wavenumbers are with the slab held still, so by the reduced mass the stretch of a bond to one of its atoms is too low, by up to about half where that atom is much the lighter. Reactants and products are each at their lowest found, and apart, from runs that aren't among those timed here. Atoms count as bonded within 1.22 times the sum of their covalent radii plus 0.1 Å, and hollows of different stacking aren't told apart.", "search": "The learned potential PET-MAD began 18 scans and 40 guesses with the bonds half made, and refined the lowest, which it also tried at 24 other places. Another learned potential climbed from 32 copies of the lowest tops. DFT tried 3 of the lowest paths, and a lower one may exist. Moves between sites and conformers are taken to be faster than the step. One calculator jumped between all these structures, which is the likely cause of any warning on its trajectory's energy.", "known_errors": ["Against 15 barriers of small molecules on Ru, Rh, Ir and NiAl, derived from measurements (three are those of functionals that match molecular beams, one of them RPBE), the mean absolute error was 0.41 eV (46% of the mean size) in rev-vdW-DF2, 0.50 (55%) in r²SCAN+rVV10, 0.35 (39%) in optB88-vdW and 0.16 (18%) in RPBE. On average rev-vdW-DF2 put the 7 from the gas 0.56 eV (77%) too low, the 5 splittings on the surface 0.29 eV (31%) too low and the 3 recombinations 0.28 eV (22%) too high. In rev-vdW-DF2, 29 differences between them of over 0.2 eV (0.87 on average) were 58% off, and 86% had the right sign. So rev-vdW-DF2 missed our pass mark (0.2 eV and 25%, with differences under 50% off and 85% right in sign). RPBE met it. Trends between faces are barely tested. No measured case had a halogen, a precursor or a large ligand, or was on Mo or a silicide.", "A random 162 steps were searched again on PET-MAD alone, about three times as hard and from another seed. In rev-vdW-DF2 its top was over 0.1 eV lower (about 14% of a typical barrier) in 24, and that much higher in 11. Only 10 of the lower ones were converged saddles that lead to the products, and those were at most 0.5 eV lower.", "As a test of the program alone, VASP made r²SCAN+rVV10 single points on the same structures for 1099 steps of smaller fragments without spin. Its barriers differed from our DFT code's by a mean 0.004 eV (0.6% of their mean size), and by at most 0.03."], "outcome": "The top is a saddle that was converged on DFT's forces, with a negative curvature along its mode. DFT relaxations from its two sides gave the structures before and after it. Those could stop at 0.05 eV/Å, so either may be a shelf and no true minimum.", "top_above_the_reactants_eV": {"rev-vdW-DF2": 0.73, "r²SCAN+rVV10": 0.89, "optB88-vdW": 0.7, "RPBE": 0.79, "range": "0.19 eV, 24% of their mean size (0.19 eV without RPBE)"}, "reaction_energy_eV": {"rev-vdW-DF2": -0.71, "r²SCAN+rVV10": -0.54, "optB88-vdW": -0.86, "RPBE": -0.66, "range": "0.32 eV, 46% of their mean size (0.32 eV without RPBE)", "signs": "agree"}, "rates": {"about": "By transition-state theory, at kT/h over the highest in free energy of the top and the two sides, with no tunnelling, diffusion or count of equivalent paths. Where two fragments meet, a constant is per site, and is to be multiplied by both coverages. The adsorbate's atoms vibrate harmonically on a rigid slab, with imaginary modes and those under 50 cm⁻¹ raised to that, which understates the entropy of what is loosely bound.", "°C": [200, 300, 400], "forward": {"rev-vdW-DF2_zero_point_change_to_the_top_eV": -0.18, "rev-vdW-DF2_prefactor_over_the_top_at_300_°C_per_s": "4.7e+12", "log10_rate_constant_per_s": {"rev-vdW-DF2": [6.8, 7.8, 8.6], "r²SCAN+rVV10": [5.1, 6.4, 7.4], "optB88-vdW": [7.1, 8.1, 8.8], "RPBE": [6.2, 7.3, 8.2], "range": [2.0, 1.7, 1.4], "range_without_RPBE": [2.0, 1.7, 1.4]}}, "backward": {"rev-vdW-DF2_zero_point_change_to_the_top_eV": -0.06, "rev-vdW-DF2_prefactor_over_the_top_at_300_°C_per_s": "6.8e+12", "log10_rate_constant_per_s": {"rev-vdW-DF2": [-2.0, 0.7, 2.5], "r²SCAN+rVV10": [-1.8, 0.7, 2.6], "optB88-vdW": [-3.3, -0.4, 1.6], "RPBE": [-2.0, 0.6, 2.5], "range": [1.5, 1.1, 1.0], "range_without_RPBE": [1.5, 1.1, 1.0]}}}, "in_rev-vdW-DF2": {"apart": {"OH*": "O to 2 Al", "H*": "H to 1 Al", "O*": "O to 3 Al"}, "along_the_path": {"before": {"eV_against_the_top_on_the_structures_mesh": -0.72, "parting_O1–H2_Å": 0.98, "bonded": "O to 2 Al"}, "top": {"eV_against_the_top_on_the_structures_mesh": 0.0, "parting_O1–H2_Å": 1.37, "bonded": "O to 2 Al; H to 1 Al"}, "after": {"eV_against_the_top_on_the_structures_mesh": -1.45, "parting_O1–H2_Å": 2.96, "bonded": "O to 3 Al; H to 1 Al"}}, "at_the_top": {"bonds_to_the_slab_Å": {"O1–Al(s)": [1.82, 1.82], "H2–Al(s)": [1.87]}, "bader_charge_e": -1.69, "bader_charges_e": {"O1": -1.52, "H2": -0.17}, "work_function_eV": {"clean": 4.06, "with_it": 4.16}, "largest_move_of_a_slab_atom_Å": 0.22, "wavenumbers_cm-1": "1464i 266 467 484 682 900", "structure_Å": "O1 0.00 0.00 1.13; H2 -0.96 -0.96 1.25; Al(s) 1.08 -0.96 0.03; Al(s) -0.96 1.08 0.02; Al(s) -2.07 -2.06 0.22"}}, "run_times": ["a search for a fragment's poses with the learned potential PET-MAD (90 atoms): 143 s on 16 vCPUs (AMD EPYC).", "a search for a step's saddles with the learned potential PET-MAD (90 atoms): 407 s on 16 vCPUs (AMD EPYC).", "rev-vdW-DF2 search for a saddle and its ends in our DFT code, with the learned potential PET-MAD choosing the steps, 2 runs (90 atoms): 437 to 534 s each on 16 vCPUs (AMD EPYC).", "rev-vdW-DF2 relaxation of a slab in our DFT code (88 atoms): 45 s on 16 vCPUs (AMD EPYC).", "rev-vdW-DF2 single point on a slab in our DFT code, with a search for lower electronic states, 3 runs (88 to 90 atoms): 23 to 221 s each on 16 vCPUs (AMD EPYC).", "r²SCAN+rVV10 single point on a slab in our DFT code, with a search for lower electronic states, 2 runs (88 to 90 atoms): 96 to 117 s each on 16 vCPUs (AMD EPYC).", "optB88-vdW single point on a slab in our DFT code, with a search for lower electronic states, 2 runs (88 to 90 atoms): 29 to 34 s each on 16 vCPUs (AMD EPYC).", "RPBE single point on a slab in our DFT code, with a search for lower electronic states, 2 runs (88 to 90 atoms): 25 to 28 s each on 16 vCPUs (AMD EPYC).", "searches for saddles and their ends with a learned potential, and not DFT (90 atoms): 16 s on one shared H100.", "rev-vdW-DF2 force constants of an adsorbate by finite differences in our DFT code (90 atoms): 185 s on 16 vCPUs (AMD EPYC)."]}